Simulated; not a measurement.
{"formula": "GaTi2V2S8", "space_group": "Imm2", "property": "electric field gradients and quadrupole couplings", "method": {"name": "r²SCAN", "program": "dft", "known_error": "In our tests on 74 crystals, none a known magnet or with a U, 83 quadrupole couplings lay typically 10% from the measured ones, but small ones can be far off, and in four salts with nearly degenerate d orbitals Fe's Mössbauer splittings were mostly 1.6 to 3 times too large."}, "notes": ["The gradients are for atoms at rest. Vzz is the tensor's principal value of largest size. A coupling is the size of eQVzz/h, for the isotope's tabulated quadrupole moment Q (Stone, IAEA, INDC(NDS)-0833, 2021). A site's number counts its element's sites in the structure's order.", "The gradients are those of the magnetic state, whose order, uneven filling of the orbitals or slight distortion can give a site a gradient or an asymmetry that the structure's symmetry forbids. Where it makes a site's atoms differ, the largest is given. An NQR line leaves out the hyperfine field of that order, which would split it.", "The remaining notes are on the crystal's structure and ground state.", "r²SCAN can give a metal moments that are too large, or that the real one lacks, and can choose the wrong order."], "caution": "Some of these results are doubtful; see the notes after them.", "structure": {"cell": {"a": 6.979, "b": 7.026, "c": 9.966}, "sites": [["Ga", "2a", 0, 0, 0], ["Ti", "4d", 0, 0.2281, 0.3858], ["V", "4c", 0.2188, 0, 0.6064], ["S", "4c", 0.244, 0, 0.3669], ["S", "4c", 0.2599, 0, 0.858], ["S", "4d", 0, 0.2558, 0.6171], ["S", "4d", 0, 0.2737, 0.1262]], "relaxed_in": "r²SCAN", "starting_structure": "a calculated one from the Materials Project"}, "values": {"sites": {"Ga": {"Vzz_1e21_V_per_m2": 1.42, "asymmetry": 0.98, "isotope": "69Ga", "quadrupole_coupling_size_MHz": 5.87, "highest_NQR_line_MHz": 3.37}, "Ti": {"Vzz_1e21_V_per_m2": -1.95, "asymmetry": 0.35, "isotope": "49Ti", "quadrupole_coupling_size_MHz": 11.6, "highest_NQR_line_MHz": 2.46}, "V": {"Vzz_1e21_V_per_m2": -2.59, "asymmetry": 0.73, "isotope": "51V", "quadrupole_coupling_size_MHz": 3.25, "highest_NQR_line_MHz": 0.658}, "S1": {"Vzz_1e21_V_per_m2": 1.94, "asymmetry": 0.55, "isotope": "33S", "quadrupole_coupling_size_MHz": 3.26, "highest_NQR_line_MHz": 1.71}, "S2": {"Vzz_1e21_V_per_m2": 7.42, "asymmetry": 0.0, "isotope": "33S", "quadrupole_coupling_size_MHz": 12.5, "highest_NQR_line_MHz": 6.23}, "S3": {"Vzz_1e21_V_per_m2": -3.85, "asymmetry": 0.46, "isotope": "33S", "quadrupole_coupling_size_MHz": 6.46, "highest_NQR_line_MHz": 3.34}, "S4": {"Vzz_1e21_V_per_m2": 8.42, "asymmetry": 0.1, "isotope": "33S", "quadrupole_coupling_size_MHz": 14.1, "highest_NQR_line_MHz": 7.07}}}, "ground_state": {"method": "r²SCAN", "program": "dft", "energy_above_hull_meV_per_atom": 0, "magnetic_order": "antiferromagnetic"}, "notes_on_the_results": {"notes": ["By Löwdin's projections, Ga's p orbital along the axis of Vzz holds 0.53 electrons, and the two across it 0.55 each on average. These counts move charge from anions to cations, so they compare only between sites with like neighbours, and to about 0.03 electron. In our tests an imbalance of under 0.2 electron followed the gradient poorly.", "At Ti, V, S1, S2, S3 and S4, a coarser mesh of k-points may change the gradient by up to a quarter, or by 0.04 × 10²¹ V/m² where it is small.", "Where the asymmetry is near 1, Vzz's sign and axis say little.", "The remaining notes are on the crystal's structure and ground state.", "The ground state's bands, in r²SCAN, touch or overlap only slightly, and that functional can close a real gap."]}, "run_times": {"this_property": ["r²SCAN single point with electric field gradients, 2 runs (26 atoms, spin-polarised): 91 s (120 k-points) and 1.7 min (216 k-points) on 16 vCPUs (AMD EPYC).", "r²SCAN single point (26 atoms, 192 k-points, spin-polarised): 1.8 min on 16 vCPUs (AMD EPYC).", "Together these used 80 vCPU-minutes."]}}